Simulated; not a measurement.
{"film": "Cu", "face": "Cu(111)", "precursor": "Cu(dmap)2", "co_reactants": ["(CH3)3CNH2"], "abbreviations": {"Hdmap": "1-dimethylamino-2-propanol, C5H13NO", "dmap": "1-dimethylamino-2-propoxide, C5H12NO"}, "about": "A calculated cycle of thermal atomic layer deposition (ALD), in growth on one face of the film itself, so it says nothing of nucleation on another material. Its values are calculated, and use a measurement only where they say so. The precursor and the process may never have been tried, and volatility wasn't calculated. * marks an adsorbed species, (g) a gas and (s) a solid. Formulas show which atoms are joined, and no multiple bonds.", "caveat": "In rev-vdW-DF2's tests of this slab with Cl, CO and an adatom, a finer k-mesh than the energies' moved an energy of adsorption by up to 0.02 eV (1.4%), a wider cell (where the site was the same) by 0.03 eV (2.2%), and more held layers by 0.04 eV (3.0%), where the percentages are of those energies' mean size.", "series": ["Thermal ALD on Cu(111) with (CH3)3CNH2, in which the metal's precursor changes", "Thermal ALD on Cu(111) from Cu(dmap)2, in which the co-reactant changes", "Thermal ALD from Cu(dmap)2 and (CH3)3CNH2, in which the film or its face changes"], "conditions": "Cu(dmap)2 at 10 Pa for 2 s, then (CH3)3CNH2 at 100 Pa for 10 s, each followed by 5 s in vacuum.", "method": {"slab": "The slab was cut from the crystal at rev-vdW-DF2's lattice (a = 3.608 Å), and is 6.2 Å thick, with its lowest 50% of atoms held.", "dft": "Plane-wave PAW DFT in our DFT code. Each adsorbed fragment and each step was calculated alone on a slab about 11 to 14 Å wide. Learned potentials proposed poses and paths, and rev-vdW-DF2 gave the structures and the adsorbates' harmonic vibrations. r²SCAN+rVV10, optB88-vdW and RPBE are single points on those. optB88-vdW is close kin to rev-vdW-DF2, so their agreement shows little. RPBE has no dispersion, and can leave a molecule unbound on those structures, which acts as a false barrier to its landing, so its kinetics means little for bulky precursors.", "network": "The steps were listed by rule: the loss of each ligand, the scissions of small fragments, chosen transfers of H and of ligands, and the ways to volatile products. A step outside that list may be faster. A metal complex or silane that any of our cycles doses is taken only in the pose in which it lands, even where a step makes it on the face. Some have a form that is lower by 0.2 to about 2 eV, so such a step can be far too slow. A larger ligand breaks down only by the one or two routes that a rough search with the learned potential PET-MAD found easiest, and takes H in one order. That choice matters: for one Ru precursor, adding other cycles' carbon fragments cut the growth 7 to 600 times, and the precursor's own deposition thousands of times.", "rates": "Harmonic transition-state theory, on the adsorbates' own modes less a saddle's lowest, with those under 50 cm⁻¹ raised to that, and ideal gases with their full entropy. There's no tunnelling, and equivalent paths count once. Diffusion and a molecule's landing in its adsorbed state are assumed to have no barrier. An atom joins or leaves a solid, with no barrier, as a bare adatom. On a flat face a lone one usually lies well above the solid, so the last ligand may leave more easily at a real step or island. A metal atom can also do so with one of the face's O, as at a kink, and in a further run with one halogen. Either can give etching, which may or may not be real. Where DFT's layers of a compound film's own elements, or of Al or Zn, gather into islands, atoms also pass straight between those and the solids, which can speed etching as well as growth, though a step's values are a lone adatom's. Other atoms first have to leave theirs.", "simulation": "Our own mean-field rate equations, with 15 sites a nm² and nothing fitted to measurements, ran from the clean face for up to 100 cycles. Residues can go on building up for thousands, so even a growth that isn't marked as still changing may later fall, or stop. By-products never return, one with a metal, Si or B but no C or H leaves no faster than its vapour pressure in that functional allows (where it isn't also a reactant, and the calculated solids and 100 Pa of O2 can make it up; RPBE's is often many powers of ten above the others', and can give false etching), and the face keeps its structure. In a cycle, residues stay on top and block the face, and a solid that their chemical potentials favour is only noted. The precursor was also run by itself, on the steps that all its cycles on this face share, and once more with its metal's carbides, nitrides, oxides and phosphides free to grow and one atomic layer of the film within reach. Any carbon of its own can also become graphite, with no barrier, in a third such run, and in no other. In those three its own O, and its N except on a nitride, are crowded as its other fragments are. No other solid has a surface of its own, so the model can miss the growth of an oxide that ends a real window. The cycles ended sooner only where they repeated exactly, or were very slow to integrate. Any others are marked as still changing if their deposit varied by over 5% plus 0.005 atoms a nm² in the last 30, unless they swing. A swing's mean can depend on the time steps. Bare foreign adatoms that are under 1e-20 a site name no solid, unless the face also holds islands of them, or bare carbon chains.", "crowding": "A fragment's binding weakens as in DFT's layers of it, or of one with the same two or more atoms other than H, and steeply beyond the densest, which a small cell can make too sharp for a large ligand. Any other, and NH3, is raised by the layer's spreading pressure times its van der Waals footprint, and if it's volatile by at most its binding. Any attraction in DFT's layers is left out, unless single atoms gather into islands. A gas with a calculated vapour pressure counts as volatile above 1e-4 Pa, a sharp switch that can itself start or stop the growth. Only this cycle's own layers lend their curves, so another cycle on this face may crowd the same fragment differently. A molecule that may lie on top of the layer takes almost no room, so one that evaporates slowly can pile up past a layer. A metal complex's saddle is raised as its reactants are, and any other by the mean of its two sides. There are no hydrogen bonds between unlike species, so NH3 and H2O are hindered too much. In 5678 of our rev-vdW-DF2 calculations of a fragment or a saddle in a layer of another, made after this rule was chosen, the mean rise was 0.52 eV, and 0.80 eV by this rule, whose mean error was 0.50 eV (77% of the rises' mean size). 40% of those layers were of O, CO, Cl or F, and 75% on pure metals. A full layer can jam, since a step's products need their whole size in it, which can give a false lack of growth. Growth can be very sensitive to those sizes: making one residue 7% smaller cut one cycle's a hundredfold, and giving fragments that differ only in H their own sizes, in place of one, moved some onsets by over 200 K, in several functionals alike. The model also assumes that H crowds only H, that bare metal atoms crowd only each other, that a co-reactant's own O, N, halogen, Si, B, Al or Zn species crowd only each other (but for O beside a halide or oxide precursor), and that all the rest crowd each other. In DFT's layers those groups do crowd each other. The assumption stands in for a real layer's defects and for reactions on top of it, so the groups' amounts can add up to more than a real face holds. One further run has a single group. Where a layer was calculated in two cells, and its lone fragment binds more strongly in the wider one than in the narrower, that gain is left out, as is any smaller repulsion."}, "checks_against_measurements": ["This model missed our pass mark against published processes (70% of each outcome right, and temperatures within 50 K, better than guessing their median and 75% in order). So did an earlier version, whose cases guided its changes. It ran at its own doses, on flat faces, and is fitted to no case, but wasn't built blind to any. Growth counted, self-limited or not, at any temperature that the paper tried, unless one foreign solid stayed favoured. The figures are rev-vdW-DF2's. Its new cases are too few for a pass. Of 6 processes that grew the metal, it grew it in 3, but all of those are just old cases with one more dose. In 6 that grew an oxide or a nitride, it grew no metal, but nothing else either. For 7 precursors, its temperatures of decomposition were a mean 219 K from the published ones (42% of the absolute temperature; +162 K with its sign), or 120 K (23%; +40 K) if their carbon can become graphite, against 85 K for guessing their median. Many of the published ones are only upper bounds, and one is disputed. On the old cases, which are no test of the changes, it grew the metal in 19 of the 24 that did (RPBE in 4, and rev-vdW-DF2 in 2 if every adsorbate crowds every other), and wrongly in 3 of the 11 that didn't. It was off by 78 K (16%; +58 K) in 18 lowest reported temperatures of growth, against 47 K for guessing, and by 267 K (50%; +255 K) in 8 of decomposition, or 126 K (24%; +37 K) with graphite, against 86 K. Temperatures outside 50 to 650 °C count as those ends, and without graphite 9 of the 15 precursors didn't decompose below 650 °C. Most of the processes that grew the metal burn the ligands of Ru, Rh or Ir, and none confirms the model's growth from a chloride, or of a silicide or an aluminide.", "The model also missed our pass mark on published processes for Co, Cu, Ni, Pt, W and four nitrides, with no silicide or aluminide among them. They were listed beforehand, but the model was then changed after runs on closely related cycles, and a few weren't calculated. In rev-vdW-DF2 it grew the metal in 13 of 15 that did (7 if every adsorbate crowds every other, and 4 in RPBE), though two of those were only a Cu precursor's own decomposition. The count stayed at 13 until more of nitrogen's steps were added, which made it 14, but that came after these results had been seen, so the gain is no test. It grew the metal in just 2 of 12 more that had been set aside as poorer tests. It grew a conducting nitride in 2 of 10 that did, and only from 450 °C. Of 28 that gave an oxide, another nitride or nothing, it wrongly grew the conductor in 11 (4 with that crowding), and nothing in 14. With O₂ or O₃ as the only co-reactant, all 12 processes of Co, Cu, Ni and W really gave oxides, but it gave the metal in 7. It was off by a mean 122 K (23% of the absolute temperature; +89 K with its sign) in 11 lowest reported temperatures of growth, most of all on the nitrides, against 79 K for guessing their median. In 11 temperatures of decomposition, many only bounds and none on Cu or Ni, it was off by 264 K (51%; +264 K), or 135 K (26%; +84 K) with graphite, against 66 K. Those figures count as 650 °C the 2 that didn't grow below that, and the 7 that didn't decompose (1 with graphite).", "Against the tabulated enthalpies of 26 whole reactions of 12 precursors (halides, carbonyls and RuO₄), for each molecule of precursor, the mean absolute error was 1.57 eV (47% of the mean size) in rev-vdW-DF2, 1.59 (47%) in r²SCAN+rVV10, 1.94 (57%) in optB88-vdW and 1.76 (52%) in RPBE. Every one was too far uphill in every method, so the methods' spread doesn't show this error. VASP repeated three of them in all but RPBE, and was a further 0.05 to 0.36 eV uphill (2% to 13% of the error). In rev-vdW-DF2, 93 differences between them of over 0.3 eV (5.1 on average) were 15% off, and 95% had the right sign. So rev-vdW-DF2 missed our pass mark (0.5 eV and 15%). For 3 that burn two precursors' ligands, the mean absolute error was 5.53 eV (8.9% of the mean size) in rev-vdW-DF2, 4.46 (7.1%) in r²SCAN+rVV10, 5.67 (9.1%) in optB88-vdW and 4.88 (7.8%) in RPBE. So rev-vdW-DF2 missed our pass mark (the same).", "Against 15 barriers of small molecules on Ru, Rh, Ir and NiAl, derived from measurements (three are those of functionals that match molecular beams, one of them RPBE), the mean absolute error was 0.41 eV (46% of the mean size) in rev-vdW-DF2, 0.50 (55%) in r²SCAN+rVV10, 0.35 (39%) in optB88-vdW and 0.16 (18%) in RPBE. On average rev-vdW-DF2 put the 7 from the gas 0.56 eV (77%) too low, the 5 splittings on the surface 0.29 eV (31%) too low and the 3 recombinations 0.28 eV (22%) too high. In rev-vdW-DF2, 29 differences between them of over 0.2 eV (0.87 on average) were 58% off, and 86% had the right sign. So rev-vdW-DF2 missed our pass mark (0.2 eV and 25%, with differences under 50% off and 85% right in sign). RPBE met it. Trends between faces are barely tested. No measured case had a halogen, a precursor or a large ligand, or was on Mo or a silicide.", "Against 9 binding energies of H, O and small molecules on Ru, Rh and Ir, derived from measurements, the mean absolute error was 0.33 eV (29% of the mean size) in rev-vdW-DF2, 0.49 (43%) in r²SCAN+rVV10, 0.33 (29%) in optB88-vdW and 0.29 (25%) in RPBE. In rev-vdW-DF2, all of them were too strong. RPBE's error is mostly that of NH₃ and two alkanes, which it binds too weakly or not at all. In rev-vdW-DF2, 7 differences between them of over 0.2 eV (0.61 on average) were 25% off, and 100% had the right sign. So rev-vdW-DF2 missed our pass mark (0.2 eV and 25%, with differences under 50% off and 85% right in sign). Trends between faces are barely tested. No measured case had a halogen, a precursor or a large ligand, or was on Mo or a compound."], "this_network": {"fragments": 108, "steps": {"with a saddle": 171, "with no saddle on their lowest proposed path": 1, "with an estimated top": 1}, "layers": 17}, "how_steps_are_given": "Each functional's list is the reaction energy and the barrier (electronic, in eV), and log10 of the rate constant per second at 200, 300 and 400 °C. All are for the bare face, and count from reactants that lie apart, so crowding changes them. A rate is the constant times each reactant's coverage, and a landing's is for one site at its dose's pressure. The bonds and the prefactor are rev-vdW-DF2's, and the prefactor goes with the electronic barrier at 300 °C. The lists of fastest steps rank only scissions, chosen transfers and desorption, and not additions or most other reverse steps, which may be faster.", "cycle": {"simulation": "rev-vdW-DF2's at 50 °C", "outcome": "unlimited growth", "its last cycle's balance for each Cu atom, to two figures, without traces but with side reactions, which an endless supply of gas can make huge": "Cu(dmap)2(g) → Cu(s) + 0.32 Hdmap(g) + 1.7 CH3N(CH3)CH2C(CH3)O(g) + 0.68 H2(g)", "route": "One closed route along that cycle's net flows, for one unit of Cu. Others run beside it, so its net reaction needn't be the balance. On balance this route takes up no (CH3)3CNH2.", "net": {"reaction": "Cu(dmap)2(g) → Cu(s) + 2 CH3N(CH3)CH2C(CH3)O(g) + H2(g)", "electronic energy, and free energy at 200, 300 and 400 °C with each gas at 1 bar, in eV": {"rev-vdW-DF2": [0.31, -1.78, -2.15, -2.52], "r²SCAN+rVV10": [0.69, -1.4, -1.77, -2.14], "optB88-vdW": [0.39, -1.7, -2.07, -2.44], "RPBE": [-0.35, -2.44, -2.81, -3.18]}, "agreement": "The functionals agree on the sign at 300 °C, where they differ by up to 1.04 eV, or 47% of its mean size.", "by_other_methods": {"about": "Enthalpy at 298 K, partly from measurement. The gases and the solid's free atoms are in each method, in Gaussians, with rev-vdW-DF2's vibrations. The atoms condense by their elements' measured enthalpies of sublimation (CRC Handbook, 2000), and a compound forms from its elements in rev-vdW-DF2. It has no spin–orbit coupling, whose lowering of a heavy atom would put deposition further downhill. No rate or simulation uses it. Against the tabulated enthalpies of 12 reductions of gaseous halides and oxides by H₂, the mean absolute error was 0.46 eV (20% of the mean size) in ωB97M-V, 0.55 (23%) in ωB97M(2) and 0.35 (15%) in CCSD(T). So ωB97M-V missed our pass mark (0.5 eV and 15%). On the 26 reactions by which the slabs' methods were checked, the mean absolute error was 0.72 eV (21% of the mean size) in ωB97M-V, 0.85 (25%) in ωB97M(2) and 0.32 (9.4%) in CCSD(T). On the 3 that burn ligands, the mean absolute error was 1.68 eV (2.7% of the mean size) in ωB97M-V, 1.68 (2.7%) in ωB97M(2) and 0.32 (2.1%) in CCSD(T) (on the 1 that gave a value). No scored case had Rh or Ir.", "enthalpy_at_25_°C_eV": {"ωB97M-V": 0.3, "ωB97M(2)": 0.35}}}, "doses": [{"dose": "Cu(dmap)2", "sum": "Cu(dmap)2(g) → Cu(s) + 2 CH3N(CH3)CH2C(CH3)O(g) + H2(g)", "steps": [{"step": "Cu(dmap)2(g) → Cu(dmap)2*", "rev-vdW-DF2": [-2.25, 0.0, 3.7, 3.7, 3.6], "r²SCAN+rVV10": [-2.65, 0.0, 3.7, 3.7, 3.6], "optB88-vdW": [-2.51, 0.0, 3.7, 3.7, 3.6], "RPBE": [0.02, 0.02, -2.1, -1.9, -1.8]}, {"step": "Cu(dmap)2* → Cu(CH3N(CH3)CH2C(CH3)O)(dmap)* + H*", "times": "2", "rev-vdW-DF2": [0.14, 0.81, 6.4, 7.6, 8.5], "r²SCAN+rVV10": [0.08, 0.78, 6.6, 7.8, 8.7], "optB88-vdW": [0.21, 0.86, 5.8, 7.1, 8.1], "RPBE": [-0.06, 0.95, 4.8, 6.4, 7.4], "bonds_at_the_saddle": "C–H 1.72 Å", "log10_prefactor": 14.7}, {"step": "Cu(CH3N(CH3)CH2C(CH3)O)(dmap)* → Cu(dmap)* + CH3N(CH3)CH2C(CH3)O*", "times": "2", "note": "Its lowest proposed path had no saddle. Any further barrier is the height of a pose on that path over the lowest one.", "rev-vdW-DF2": [0.1, 0.14, 11.6, 11.9, 12.1], "r²SCAN+rVV10": [0.0, 0.1, 12.1, 12.5, 12.7], "optB88-vdW": [0.13, 0.13, 11.3, 11.6, 11.9], "RPBE": [0.32, 0.37, 9.3, 10.0, 10.5], "log10_prefactor": 13.2}, {"step": "Cu(dmap)* → Cu* + dmap*", "rev-vdW-DF2": [0.28, 0.6, 7.0, 8.0, 8.8], "r²SCAN+rVV10": [0.29, 0.63, 6.6, 7.7, 8.5], "optB88-vdW": [0.26, 0.57, 7.2, 8.2, 8.9], "RPBE": [0.52, 0.63, 6.7, 7.8, 8.5], "bonds_at_the_saddle": "Cu–N 3.01 Å", "log10_prefactor": 13.3}, {"step": "Cu(dmap)* + dmap* → Cu(dmap)2*", "rev-vdW-DF2": [0.47, 0.73, 5.4, 6.7, 7.6], "r²SCAN+rVV10": [0.74, 0.88, 3.7, 5.3, 6.5], "optB88-vdW": [0.4, 0.66, 6.1, 7.3, 8.1], "RPBE": [0.17, 0.76, 5.1, 6.4, 7.4], "bonds_at_the_saddle": "Cu–O 2.57 Å", "log10_prefactor": 13.1}, {"step": "CH3N(CH3)CH2C(CH3)O* → CH3N(CH3)CH2C(CH3)O(g)", "times": "2", "rev-vdW-DF2": [0.86, 0.86, 9.5, 10.9, 11.9], "r²SCAN+rVV10": [1.2, 1.2, 5.9, 8.0, 9.4], "optB88-vdW": [1.0, 1.0, 8.0, 9.7, 10.9], "RPBE": [-0.52, 0.0, 13.0, 13.1, 13.1], "log10_prefactor": 18.5}, {"step": "2 H* → H2*", "rev-vdW-DF2": [0.37, 0.91, 4.5, 6.2, 7.4], "r²SCAN+rVV10": [0.67, 1.01, 3.6, 5.4, 6.7], "optB88-vdW": [0.27, 0.94, 4.3, 6.0, 7.2], "RPBE": [0.19, 0.94, 4.3, 6.0, 7.2], "bonds_at_the_saddle": "H–H 1.00 Å", "log10_prefactor": 14.2}, {"step": "H2* → H2(g)", "rev-vdW-DF2": [0.04, 0.04, 11.2, 11.1, 11.0], "r²SCAN+rVV10": [0.05, 0.05, 11.1, 11.1, 11.0], "optB88-vdW": [0.05, 0.05, 11.1, 11.0, 11.0], "RPBE": [-0.02, 0.0, 11.9, 11.6, 11.5], "log10_prefactor": 11.4}, {"step": "Cu* → Cu(s)", "reaction_energy_eV": {"rev-vdW-DF2": -0.81, "r²SCAN+rVV10": -0.97, "optB88-vdW": -0.76, "RPBE": -0.7}}]}]}, "competing_reactions": {"fastest_steps_of_each_reactant_and_ligand": {"Cu(dmap)2*": [{"step": "Cu(dmap)2* → Cu(dmap)* + dmap*", "rev-vdW-DF2": [-0.47, 0.26, 9.4, 9.9, 10.2], "r²SCAN+rVV10": [-0.74, 0.14, 10.6, 10.9, 11.1], "optB88-vdW": [-0.4, 0.27, 9.3, 9.8, 10.2], "RPBE": [-0.17, 0.59, 5.8, 6.9, 7.7], "bonds_at_the_saddle": "Cu–O 2.57 Å", "log10_prefactor": 12.1}, {"step": "Cu(dmap)2* → Cu(CH3N(CH3)CH2C(CH3)O)(dmap)* + H*", "values": "as above"}, {"step": "Cu(dmap)2* + H* → Cu(dmap)* + Hdmap*", "note": "Its top is the highest of several saddles.", "rev-vdW-DF2": [-0.18, 0.75, 6.0, 7.3, 8.2], "r²SCAN+rVV10": [-0.1, 0.9, 4.3, 5.9, 7.1], "optB88-vdW": [-0.13, 0.77, 5.6, 7.0, 8.0], "RPBE": [-0.28, 0.86, 4.8, 6.3, 7.4], "bonds_at_the_saddle": "Cu–O 1.95 Å, O–H 1.49 Å", "log10_prefactor": 13.8}, {"step": "Cu(dmap)2* → Cu(dmap)2(g)", "rev-vdW-DF2": [2.25, 2.25, -5.4, -1.3, 1.5], "r²SCAN+rVV10": [2.65, 2.65, -9.7, -4.8, -1.5], "optB88-vdW": [2.51, 2.51, -8.2, -3.6, -0.4], "RPBE": [-0.02, 0.0, 13.0, 13.1, 13.1], "log10_prefactor": 18.4}], "(CH3)3CNH2*": [{"step": "(CH3)3CNH2* → (CH3)3CNH2(g)", "rev-vdW-DF2": [0.9, 0.9, 8.1, 9.6, 10.6], "r²SCAN+rVV10": [1.12, 1.12, 5.8, 7.7, 9.0], "optB88-vdW": [0.99, 0.99, 7.2, 8.8, 10.0], "RPBE": [-0.03, 0.0, 13.0, 13.1, 13.1], "log10_prefactor": 17.6}, {"step": "(CH3)3CNH2* → CH3C(CH2)(CH3)NH2* + H*", "rev-vdW-DF2": [0.83, 1.48, -1.8, 0.7, 2.4], "r²SCAN+rVV10": [0.67, 1.42, -1.1, 1.3, 2.9], "optB88-vdW": [0.89, 1.58, -2.8, -0.2, 1.7], "RPBE": [1.1, 1.77, -4.9, -1.9, 0.2], "bonds_at_the_saddle": "C–H 1.77 Å", "log10_prefactor": 13.7}], "dmap*": [{"step": "dmap* → CH3N(CH3)CH2C(CH3)O* + H*", "rev-vdW-DF2": [0.72, 1.18, 2.8, 4.7, 6.1], "r²SCAN+rVV10": [0.82, 1.28, 1.8, 3.8, 5.3], "optB88-vdW": [0.74, 1.22, 2.4, 4.4, 5.8], "RPBE": [0.42, 1.1, 3.7, 5.4, 6.7], "bonds_at_the_saddle": "C–H 1.68 Å", "log10_prefactor": 15.1}]}, "the_precursor_alone": {"about": "One dose and purge of the precursor on the clean face at 400 °C, in rev-vdW-DF2's simulation.", "gases_given_off_less_taken_up_per_nm2": {"CH3N(CH3)CH2C(CH3)O(g)": 250000, "Cu(dmap)2(g)": -120000, "H2(g)": 120000, "Hdmap(g)": 360}, "left_on_each_nm2": {}, "one_of_its_routes": "Cu(dmap)2(g) → Cu(s) + 2 CH3N(CH3)CH2C(CH3)O(g) + H2(g)", "steps": [{"step": "Cu(dmap)2(g) → Cu(dmap)2*", "values": "as above"}, {"step": "Cu(dmap)2* → Cu(dmap)* + dmap*", "values": "as above"}, {"step": "Cu(dmap)* → Cu* + dmap*", "values": "as above"}, {"step": "dmap* → CH3N(CH3)CH2C(CH3)O* + H*", "times": "2", "values": "as above"}, {"step": "CH3N(CH3)CH2C(CH3)O* → CH3N(CH3)CH2C(CH3)O(g)", "times": "2", "values": "as above"}, {"step": "2 H* → H2*", "values": "as above"}, {"step": "H2* → H2(g)", "values": "as above"}, {"step": "Cu* → Cu(s)", "values": "as above"}]}, "by_thermodynamics": {"about": "Each reactant's most favourable overall reaction by itself or with the film, whatever its rate, among the calculated solids and this network's gases, by rev-vdW-DF2's free energy at 300 °C.", "Cu(dmap)2": {"reaction": "Cu(dmap)2(g) → Cu(s) + 3 C(s) + CO2(g) + N2(g) + 6 CH4(g)", "electronic energy, and free energy at 200, 300 and 400 °C with each gas at 1 bar, in eV": {"rev-vdW-DF2": [-3.91, -9.41, -10.43, -11.43], "r²SCAN+rVV10": [-3.74, -9.24, -10.25, -11.26], "optB88-vdW": [-3.98, -9.49, -10.5, -11.51], "RPBE": [-5.63, -11.13, -12.14, -13.15]}, "agreement": "The functionals agree on the sign at 300 °C, where they differ by up to 1.89 eV, or 17% of its mean size."}, "(CH3)3CNH2": {"reaction": "(CH3)3CNH2(g) → 5/4 C(s) + 1/2 N2(g) + 11/4 CH4(g)", "electronic energy, and free energy at 200, 300 and 400 °C with each gas at 1 bar, in eV": {"rev-vdW-DF2": [-0.53, -2.19, -2.48, -2.77], "r²SCAN+rVV10": [-0.49, -2.15, -2.44, -2.73], "optB88-vdW": [-0.62, -2.29, -2.58, -2.87], "RPBE": [-0.92, -2.58, -2.88, -3.17]}, "agreement": "The functionals agree on the sign at 300 °C, where they differ by up to 0.44 eV, or 17% of its mean size."}}, "decomposition_in_the_gas": {"method": "Single points in Gaussian bases in our DFT code, on PBE0-D3(BJ) structures, for the single steps that a search with the learned potential OrbMol-v2 found likeliest. Saddles have transition-state theory's rates, and bonds that break without one a ceiling, from rejoining at every collision. The rates are for 10 Pa of the vapour in 100 Pa of N2, and are forward ones alone, so less is lost where the products rejoin. Surfaces, chains and routes of several steps aren't counted, and can be far faster. Against 5 measured rates of silanes' and aluminium alkyls' eliminations at high pressure, the rates were off by a mean factor of 18.1 in ωB97M-V, 19.8 in PBE0-D3(BJ) and 86.0 in r²SCAN-D4. As free-energy barriers, in ωB97M-V, 8 differences between them of over 0.2 eV (0.68 on average) were 29% off, and 100% had the right sign. So ωB97M-V missed our pass mark (tenfold, with differences under 50% off and 85% right in sign). No transition metal's rate was checked, nor the slowing at low pressure. These rates aren't in the simulation.", "Cu(dmap)2": {"fastest_at_400_°C": "Cu(dmap)2 → CuH(dmap) + CH3N(CH3)CH2C(CH3)O", "log10 of the calculated channels' forward rate per second at 200, 300 and 400 °C": {"ωB97M-V": [-3.4, -0.4, 1.7], "PBE0-D3(BJ)": [-2.5, 0.4, 2.4], "r²SCAN-D4": [-1.3, 1.3, 3.2], "ωB97M(2)": [-3.2, -0.2, 1.9]}}, "(CH3)3CNH2": {"fastest_at_400_°C": "(CH3)3CNH2 → CH3C(CH3)NH2 + CH3", "log10 of a ceiling on the calculated channels' forward rate per second at 200, 300 and 400 °C": {"ωB97M-V": [-17.9, -11.6, -7.0], "PBE0-D3(BJ)": [-16.1, -9.9, -5.6], "r²SCAN-D4": [-13.8, -7.9, -3.9], "ωB97M(2)": [-18.6, -12.3, -7.6], "CCSD(T)": [-18.3, -11.8, -7.1]}}}}, "simulated_growth": {"about": "Simulated every 25 °C. Growth is the metal's atoms a nm² in the last cycle, and counts from 0.15. It's unlimited, as in chemical vapour deposition, if it's over 30 or if a dose of the precursor by itself still deposits over a quarter as much after 200 to 1,900 s of it, on the shared steps, which lack any traps or routes that this cycle's add. That deposit may then still be changing, by tenfold or more. What one reactant deposits otherwise is named at about that share, and etching is a net loss of the metal. Such rates assume an endless supply of gas. Self-limited growth needn't be saturated, since the cycle may clear the residues that stop a reactant by itself. A window is where growth is self-limited, the metal's share of the deposit is within 9 at.% of the film's, the precursor doesn't go on depositing with its residues, and no foreign solid is named. One is named only if it's favoured at the end of every dose (in unlimited growth, of the precursor's), among the elements and the incomplete set of compounds, nearly all binary, that were calculated. The face also has to hold over one atom a nm² of each of its foreign elements, even if only in whole ligands, so a solid may be favoured within a window too. Of several, the one that gains most for each of its atoms is named, though another may be more stable. All four functionals put every checked deposition from a halide, a carbonyl or RuO4 too far uphill, by about half of its enthalpy's mean size, so a lack of growth, or etching, may be false even where they agree.", "doubt": "Published ALD with this precursor runs at 80 to 175 °C, so any deposition by itself there, and the unlimited growth that follows from it, are probably false. As the precursor lands, a ligand already lets go of much of its hold on the metal, so its binding includes that, and its first barriers aren't those of the whole molecule. Whether a search finds such a form is partly chance, and can make similar precursors' binding differ by over 2 eV. The precursor's carbon has no sink in the model's main runs, so any that stays shuts the face, and limits the growth by assumption. A lack of deposition by the precursor alone, or a window's upper end, is therefore no sign that it's stable. In the other limit, if its carbon can also become graphite with no barrier, which may be too easy, the precursor alone first goes on depositing at 50 °C in rev-vdW-DF2. Only bare C atoms and chains become graphite, so any other fragments can jam the face, and delay that by over 100 K.", "rev-vdW-DF2": {"outcomes": {"50 to 650 °C": "unlimited growth"}, "°C": [100, 150, 200, 250, 300, 350, 400], "Cu in a cycle": [1000, 2500, 14000, 65000, 130000, 130000, 120000], "Cu from the precursor alone, with no sink for its carbon": [1000, 2500, 14000, 65000, 130000, 130000, 120000], "Cu from the precursor alone, if its residues can form solids, and its carbon graphite, with no barrier": [1000, 2500, 14000, 65000, 130000, 130000, 120000], "C left in broken ligands by its first dose": [0, 0, 0, 0, 0, 0, 0]}, "r²SCAN+rVV10": {"outcomes": {"50 to 325 °C": "unlimited growth", "350 to 625 °C": "unlimited growth, with solid C favoured", "650 °C": "unlimited growth"}, "°C": [100, 150, 200, 250, 300, 350, 400], "Cu in a cycle": [330, 690, 5400, 21000, 82000, 130000, 120000], "Cu from the precursor alone, with no sink for its carbon": [330, 760, 5400, 22000, 82000, 130000, 120000], "Cu from the precursor alone, if its residues can form solids, and its carbon graphite, with no barrier": [330, 760, 5400, 22000, 82000, 130000, 120000], "C left in broken ligands by its first dose": [0, 0.13, 0.042, 0.024, 0.014, 0.0089, 0.43]}, "optB88-vdW": {"outcomes": {"50 to 650 °C": "unlimited growth"}, "°C": [100, 150, 200, 250, 300, 350, 400], "Cu in a cycle": [88, 910, 8300, 38000, 120000, 130000, 120000], "Cu from the precursor alone, with no sink for its carbon": [88, 910, 8300, 38000, 120000, 130000, 120000], "Cu from the precursor alone, if its residues can form solids, and its carbon graphite, with no barrier": [88, 910, 8300, 38000, 120000, 130000, 120000], "C left in broken ligands by its first dose": [0, 0, 0, 0, 0, 0, 0]}, "RPBE": {"outcomes": {"50 to 650 °C": "no growth of Cu"}, "°C": [100, 150, 200, 250, 300, 350, 400], "Cu in a cycle": [0, 0, 0, 0, 0, 0, 0], "Cu from the precursor alone, with no sink for its carbon": [0, 0, 0, 0, 0, 0, 0], "Cu from the precursor alone, if its residues can form solids, and its carbon graphite, with no barrier": [0, 0, 0, 0, 0, 0, 0], "C left in broken ligands by its first dose": [0, 0, 0, 0, 0, 0, 0], "at_400_°C_where_the_cycles_give_no_growth": {"left_on_each_nm2": {}, "most_limiting_step": "Cu(dmap)2* → Cu(dmap)* + dmap*, in the dose and purge of Cu(dmap)2. Its barrier on the bare face is 0.59 eV. Made ten times faster both ways, it raises the growth a few cycles later from 2.9e-06 to 2.1e-05, the most of 9 tried that pile up no residue. Over the last 20 of 200 more cycles the mean growth is 2.1e-05 with that haste, and 2.9e-06 without."}}, "rev-vdW-DF2, if every adsorbate crowds every other": {"50 to 650 °C": "unlimited growth"}}, "one_simulated_cycle": {"about": "Cycle 22 of rev-vdW-DF2's simulation at 50 °C, on each nm². Only the largest amounts are given.", "doses": [{"dose": "Cu(dmap)2", "gases_given_off_less_taken_up": {"CH3N(CH3)CH2C(CH3)O(g)": 2600, "Cu(dmap)2(g)": -1600, "H2(g)": 1100, "Hdmap(g)": 490}, "left_after_its_purge": {"dmap*": 2.0, "H*": 0.87}}, {"dose": "(CH3)3CNH2", "gases_given_off_less_taken_up": {"H2(g)": 0.4, "CH3N(CH3)CH2C(CH3)O(g)": 0.24}, "left_after_its_purge": {"dmap*": 1.8, "H*": 0.31}}]}, "simulated_window_up_to_400_°C": {"rev-vdW-DF2": "none", "r²SCAN+rVV10": "none", "optB88-vdW": "none", "RPBE": "none", "agreement": "No functional has one.", "rev-vdW-DF2, if every adsorbate crowds every other": "none"}}